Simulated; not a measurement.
{"formula": "FeVO4", "space_group": "P-1", "property": "band gap", "method": {"name": "HSE06, without phonons or spin–orbit coupling", "program": "dft", "known_error": "In our tests on 44 magnetic insulators of 3d metals, HSE06 missed the measured gap, mostly an edge of absorption, by 0.7 eV on average, and was usually too wide."}, "notes": ["HSE06's band edges were sought on its k-mesh, at points where the ground state's bands lie at or near their edges, and where its own levels pointed to a narrower gap. So a place that symmetry doesn't fix is usually taken from those bands, and is only rough.", "Excitations within a partly filled d shell can absorb light far below this gap.", "Coordinates of k are in the reciprocal axes of the conventional cell.", "The remaining notes are on the crystal's structure and ground state.", "r²SCAN+U can choose the wrong magnetic order, or give one to a crystal that really has none."], "structure": {"cell": {"a": 6.715, "b": 8.074, "c": 9.352, "alpha": 96.8, "beta": 106.44, "gamma": 101.6}, "sites": [["Fe", "2i", 0.0266, 0.1957, 0.4856], ["Fe", "2i", 0.2431, 0.8067, 0.088], ["Fe", "2i", 0.4673, 0.3899, 0.7113], ["V", "2i", 0.0059, 0.4972, 0.7576], ["V", "2i", 0.2004, 0.1014, 0.8419], ["V", "2i", 0.4772, 0.2004, 0.3718], ["O", "2i", 0.0499, 0.3546, 0.3468], ["O", "2i", 0.0557, 0.2006, 0.9269], ["O", "2i", 0.0551, 0.0294, 0.6472], ["O", "2i", 0.1503, 0.3732, 0.6765], ["O", "2i", 0.1602, 0.5958, 0.9296], ["O", "2i", 0.2365, 0.6325, 0.2352], ["O", "2i", 0.2541, 0.9373, 0.9242], ["O", "2i", 0.2669, 0.7976, 0.5393], ["O", "2i", 0.3519, 0.0149, 0.2482], ["O", "2i", 0.3565, 0.2317, 0.5177], ["O", "2i", 0.4516, 0.2378, 0.8587], ["O", "2i", 0.4734, 0.3717, 0.2805]], "relaxed_in": "r²SCAN+U (U = 2.5 eV on Fe and 1 eV on V)", "starting_structure": "a measured one from the Crystallography Open Database"}, "values": {"band_gap_eV": 3.58, "gap_type": "indirect, but nearly direct", "valence_top_at": "zone-boundary point k = (0, 0.5, −0.5)", "conduction_bottom_at": "near k = (0.56, 0, −0.31)", "least_direct_gap_eV": 3.6, "least_direct_gap_at": "zone-boundary point k = (0.5, 0, −0.5)", "sizes_of_the_largest_moments_within_atomic_spheres_μB": {"Fe": 4.03, "O": 0.1}}, "measured": ["Measured: band gap 2.1 eV (phase I).", "Measured: optical gap 2.1 eV.", "Measured: ordered moment 4.51 μB (for Fe, the largest of three sites, along the ellipse's major axis, at 2 K, by neutron diffraction)."], "ground_state": {"method": "r²SCAN+U", "program": "dft", "energy_above_hull_meV_per_atom": 0, "band_gap_eV": 2.59, "magnetic_order": "antiferromagnetic"}, "run_times": {"this_property": ["HSE06 single point with band energies (36 atoms, 18 k-points, bands at 10 k-points, spin-polarised): 5.4 min on 16 vCPUs (AMD EPYC)."]}}